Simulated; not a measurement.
{"formula": "MgV1.5Cr0.5O4", "space_group": "I4_1/a", "property": "random alloy", "of": {"alloy": "Mg(V1-xCrx)2O4", "x": 0.25}, "method": {"name": "r²SCAN+U (U = 1 eV on V and 1 eV on Cr) on a special quasirandom cell of 56 atoms, at 0 K and without the entropy of mixing; the gap is HSE06's without spin–orbit coupling, from that cell's highest filled level to its lowest empty one", "program": "The DFT code, and icet 4.0 for the arrangement", "known_error": "In our tests on 44 magnetic insulators of 3d metals, HSE06 missed the measured gap, mostly an edge of absorption, by 0.7 eV on average, and was usually too wide."}, "notes": ["The gap is that of one small arrangement, whose outermost levels may lie on a few atoms, so it can differ in a larger cell.", "r²SCAN+U can choose the wrong magnetic order for an end member, or give one to a crystal that really has none.", "The cell holds only 4 Cr atoms, so it is a rough stand-in for a random alloy.", "The distances are means over each shared site's 6 nearest atoms.", "The formation energy is relative to hcp Mg, V's fitted energy, Cr's fitted energy and O₂'s fitted energy."], "caution": "Some of these results are doubtful; see the notes after them.", "values": {"band_gap_eV": 2.82, "mixing_energy_meV_per_atom": 3.8, "interaction_parameter_eV_per_shared_site": 0.072, "formation_energy_eV_per_atom": -2.677, "net_spin_moment_μB_per_atom": 0.0, "mean_sizes_of_spin_moments_in_atomic_spheres_μB": {"V": 1.5, "Cr": 2.43}, "density_g_per_cm3": 4.26, "volume_Å3_per_atom": 10.62, "volume_above_vegards_law_percent": 0.1, "mean_nearest_neighbour_distances_Å": {"V–O": 2.03, "Cr–O": 2.0}}, "structure": {"origin_choice": 2, "cell": {"a": 5.966, "c": 8.357}, "sites": [["Mg", "4a", 0, 0.25, 0.125], [{"V": 0.75, "Cr": 0.25}, "8d", 0, 0, 0.5], ["O", "16f", 0.0063, 0.0195, 0.7392]], "relaxed_in": "r²SCAN+U", "starting_structure": "one between the relaxed MgV2O4 and MgCr2O4, both begun in the structure of MgV2O4, which is a measured one from the Crystallography Open Database"}, "ground_state": {"method": "r²SCAN+U", "program": "dft", "energy_above_hull_meV_per_atom": 4}, "notes_on_the_results": {"notes": ["The cell's spins were started in the antiferromagnetic order that was found for MgV2O4, with its ions' orbitals filled as in the end members. No other start was tried, so a lower state may exist, and a real alloy's spins may be disordered. The mixing energy is taken from each end member's own lowest state, which for MgCr2O4 is antiferromagnetic.", "The search for the arrangement kept half of the Cr atoms on the sites of each direction of spin, as a random alloy has them on average.", "The structure is the supercell's average, in MgV2O4's symmetry, and the atoms lie up to 0.05 Å from its sites. A learned potential took the relaxation's first steps, and DFT finished it.", "Another structure of this formula, one built by analogy with a form of Li₂CrV₃O₈, in space group R-3, lies 2 meV per atom below the crystal, which counts as a tie, and has nearly the same volume."]}, "run_times": {"this_property": ["r²SCAN+U single point (14 atoms, 4×4×4 k-mesh, spin-polarised): 11 s on 4 vCPUs (AMD EPYC).", "r²SCAN+U search for the lowest filling of the orbitals, 3 runs (spin-polarised, light settings): from 22 s (28 atoms, 8 k-points) to 4.5 min (14 atoms, 16 k-points) on 4 vCPUs (AMD EPYC), summing to 6.6 min.", "r²SCAN+U single point, 14 runs: from 6 s (14 atoms, 4×4×4 k-mesh, light settings) to 37 s (14 atoms, 4×4×4 k-mesh, spin-polarised) on 4 vCPUs (AMD EPYC), summing to 4.5 min.", "r²SCAN+U single point, 3 runs (spin-polarised): from 10 s (28 atoms, 32 k-points, light settings) to 12 min (56 atoms, 96 k-points) on 16 vCPUs, summing to 12 min.", "r²SCAN+U relaxation (14 atoms, 4×4×4 k-mesh, spin-polarised, 7 steps): 19 s on 4 vCPUs (AMD EPYC).", "r²SCAN+U relaxation, 6 runs (spin-polarised): from 8 s (14 atoms, 288 k-points, 2 steps) to 6.6 min (56 atoms, 3×3×3 k-mesh, 6 steps) on 16 vCPUs, summing to 8.0 min.", "r²SCAN+U single point with band energies, 4 runs (spin-polarised): from 22 s (28 atoms, 144 k-points, bands at 53 k-points) to 9.6 min (56 atoms, 96 k-points, bands at 96 k-points) on 16 vCPUs, summing to 16 min.", "The learned potential PET-OMat, first guess at the structure, which DFT may not use (28 atoms): 11 s on 4 vCPUs (AMD EPYC).", "r²SCAN+U single point, 11 runs (28 atoms): from 11 s (36 k-points, light settings) to 29 s (36 k-points, spin-polarised, light settings) on 4 vCPUs (Intel Xeon), summing to 4.2 min.", "r²SCAN+U single point, 18 runs (spin-polarised): from 8 s (28 atoms, 36 k-points, light settings) to 46 s (56 atoms, 75 k-points) on 16 vCPUs (Intel Xeon), summing to 5.5 min.", "r²SCAN+U relaxation, 6 runs (spin-polarised): from 22 s (28 atoms, 36 k-points, 4 steps) to 74 s (28 atoms, 36 k-points, 6 steps) on 16 vCPUs (Intel Xeon), summing to 4.0 min.", "r²SCAN+U single point with band energies, 3 runs (28 atoms, 150 k-points, spin-polarised): from 22 s (bands at 23 k-points) to 29 s (bands at 65 k-points) on 16 vCPUs, summing to 78 s.", "The learned potential PET-OMat, relaxations of the shaken end members, with the choice of their supercell (56 atoms): 26 s on 4 vCPUs (AMD EPYC).", "icet and the learned potential PET-OMat, search for a special quasirandom structure, and its relaxation to start DFT from, 2 runs (56 atoms): 30 to 36 s each on 4 vCPUs (AMD EPYC).", "HSE06 single point (56 atoms, 18 k-points, spin-polarised): 6.3 min on 32 vCPUs (Intel Xeon).", "Together these used 17 vCPU-hours.", "Its runs, timed or not, include those on its pure end members."]}}